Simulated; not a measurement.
{"formula": "Ti2IrGa3", "space_group": "P6_3/mmc", "property": "Mössbauer parameters", "of": {"nucleus": "193Ir"}, "method": {"name": "r²SCAN", "program": "dft", "known_error": "These runs use the DFT code's usual PAW data, as the ground state did."}, "notes": ["The hyperfine field rests on the calculated magnetic order, leaves out its orbital and dipolar parts, which can be as large, and isn't given as a value. It has hardly been tested at this nucleus, and may be several times off.", "Spin–orbit coupling is left out, which can move the gradients at and beside Ir. In our tests it moved some heavy elements' by next to nothing, and Bi's in Bi₂Se₃ by over half.", "The gradients are those of the magnetic state, whose order, uneven filling of the orbitals or slight distortion can give a site a gradient or an asymmetry that the structure's symmetry forbids."], "caution": "The crystal's structure or ground state is in some doubt; see the notes after the results.", "values": {"sites": {"Ir": {"isomer_shift_mm_per_s": 0.57, "quadrupole_splitting_mm_per_s": 1.17, "Vzz_1e21_V_per_m2": 7.57, "asymmetry": 0.06, "Vzz_axis": "along c (towards a neighbouring Ga)", "contact_hyperfine_field_T": null}}}, "structure": {"cell": {"a": 4.313, "c": 11.505}, "sites": [["Ti", "4e", 0, 0, 0.1321], ["Ir", "2c", "1/3", "2/3", 0.25], ["Ga", "2d", "1/3", "2/3", 0.75], ["Ga", "4f", "1/3", "2/3", 0.0255]], "relaxed_in": "r²SCAN", "starting_structure": "a calculated one from the Alexandria database"}, "ground_state": {"method": "r²SCAN", "program": "dft", "energy_above_hull_meV_per_atom": 19, "magnetic_order": "antiferromagnetic"}, "notes_on_the_results": {"notes": ["The parameters are for atoms at rest. Velocities are for the γ ray of 73 keV. The splitting has the sign of eQVzz, for the ground level's tabulated quadrupole moment Q of +751 mb (Stone, IAEA, INDC(NDS)-0833, 2021).", "At Ir the calculation gives a contact hyperfine field of size 1.1 T.", "By Löwdin's projections in the DFT code, Ir's d orbitals hold 8.03 electrons, and dxy + dx²−y² − (dxz + dyz)/2 − dz² is +0.03, with z along the axis of Vzz. These counts move charge from anions to cations, so they compare only between sites with like neighbours, and to about 0.03 electron. A positive imbalance makes Vzz more positive, but uneven p orbitals, which aren't counted, often outweigh it.", "The isomer shift is against Ir metal, from the density at the nucleus by a straight line that is fitted to the measured shifts of 7 sites. So few sites make the known error itself unsure, and five of them are complex ions, which we calculated in salts of our own choice.", "The remaining notes are on the crystal's structure and ground state.", "Only some starts reach its moments, and DFT often gives such a metal moments that the real one lacks, so this one's may not be real."]}, "run_times": {"this_property": ["r²SCAN single point with electric field gradients (24 atoms, 480 k-points, spin-polarised): 1.7 min on 16 vCPUs (Intel Xeon).", "r²SCAN single point with electric field gradients on a coarser k-mesh as a check (24 atoms, 240 k-points, spin-polarised): 1.7 min on 16 vCPUs (Intel Xeon).", "r²SCAN single point (24 atoms, 240 k-points, spin-polarised): 86 s on 16 vCPUs (AMD EPYC).", "Together these used 76 vCPU-minutes."]}}